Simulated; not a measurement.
{"formula": "Y2GaSi2", "space_group": "C2/m", "property": "electric field gradients and quadrupole couplings", "method": {"name": "r²SCAN", "program": "dft", "known_error": "In our tests on 74 crystals, 83 quadrupole couplings of various elements lay typically 10% from the measured ones, and within 25% four times in five, though small ones can be far off."}, "notes": ["The gradients are for atoms at rest. Vzz is the tensor's principal value of largest size. A coupling is the size of eQVzz/h, for the isotope's tabulated quadrupole moment Q (Stone, IAEA, INDC(NDS)-0833, 2021). A site's number counts its element's sites in the structure's order."], "caution": "Some of these results are doubtful; see the notes after them.", "values": {"sites": {"Y1": {"Vzz_1e21_V_per_m2": 1.87, "asymmetry": 0.8}, "Y2": {"Vzz_1e21_V_per_m2": 0.46, "asymmetry": 0.02}, "Ga": {"Vzz_1e21_V_per_m2": -3.39, "asymmetry": 0.52, "Vzz_axis": "at 85° to its shortest bond (to Si)", "isotope": "69Ga", "quadrupole_coupling_size_MHz": 14.0, "highest_NQR_line_MHz": 7.31}, "Si1": {"Vzz_1e21_V_per_m2": -2.04, "asymmetry": 0.14}, "Si2": {"Vzz_1e21_V_per_m2": -3.39, "asymmetry": 0.96}}}, "structure": {"cell": {"a": 10.669, "b": 4.145, "c": 10.438, "beta": 116.76}, "sites": [["Y", "4i", 0.1034, 0, 0.4064], ["Y", "4i", 0.2943, 0, 0.8523], ["Ga", "4i", 0.4381, 0, 0.1924], ["Si", "4i", 0.0344, 0, 0.9101], ["Si", "4i", 0.3777, 0, 0.3911]], "relaxed_in": "r²SCAN", "starting_structure": "a calculated one from the Alexandria database"}, "ground_state": {"method": "r²SCAN", "program": "dft", "energy_above_hull_meV_per_atom": 47, "magnetic_order": "none"}, "notes_on_the_results": {"notes": ["By Löwdin's projections, Ga's p orbital along the axis of Vzz holds 0.97 electrons, and the two across it 0.76 each on average. These counts move charge from anions to cations, so they compare only between sites with like neighbours, and to about 0.03 electron. In our tests such counts followed large changes of a gradient, but not always those of about 10%.", "At Y1, Y2, Si1 and Si2, a coarser mesh of k-points may change the gradient by up to a quarter, or by 0.04 × 10²¹ V/m² where it is small.", "Where the asymmetry is near 1, Vzz's sign and axis say little."]}, "run_times": {"this_property": ["r²SCAN single point with electric field gradients, 2 runs (10 atoms): 8 s (960 k-points) and 15 s (2,304 k-points) on 16 vCPUs (AMD EPYC).", "r²SCAN single point (10 atoms, 480 k-points): 21 s on 16 vCPUs (Intel Xeon).", "Together these used 12 vCPU-minutes."]}}